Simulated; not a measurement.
{"title": "The binding of Co–Co pairs in CuAl₂", "host": {"structure": "the θ phase", "space_group": "I4/mcm (140)", "sites_in_the_supercell": 96, "its_shortest_side_Å": 12.0}, "method": "Plane-wave PAW DFT in VASP 6.6.1, at 0 K and with no zero-point energy, in one periodic supercell of the ideal crystal. The learned potential PET-MAD proposed starts, and r²SCAN relaxed them. PBEsol and RPBE are single points on those structures, scaled to each one's own volume, and might themselves prefer others. All three share r²SCAN's corrections for a denser k-mesh and for elastic images. Relaxations were at a fixed lattice, at 420 eV on a 2×2×2 shifted mesh. The pairs' began shaken, and any symmetry that they nearly ended with was then made exact. The guests' values are from final single points at 500 eV, on a 4×4×4 shifted mesh, with Gaussian smearing of 0.2 eV extrapolated to none. The denser mesh is 6×6×6 shifted, with r²SCAN's density held, so VASP warns of its stress and forces, which aren't used. The ratios of the host's axes are r²SCAN's in our DFT code, another code. The potential relaxed 16 placings of the pair, and r²SCAN 3 of those: the nearest few, and the potential's lowest. So a lower form, or a bound one further apart, can have been missed. Sites are compared without the correction for images, in the limit where the host is rich in Al, and another composition can favour another site. Alone, Co was relaxed with spin. No lone moment over 0.15 μB lasted, so the pairs were first relaxed without spin, and their final points started with moments of one sign. A run with spin began with a few cycles of PBEsol+U, which aren't meant to converge, so that its moments started full. No value has a U.", "definitions": "A binding energy is the total energy of the two lone guests' cells, less that of the pair's cell and the perfect one, so it's positive where they attract. It's corrected for each cell's elastic energy with its periodic images, by point dipoles in an anisotropic continuum, from r²SCAN's stresses and stiffness in all three methods. Each guest is on the site that r²SCAN found lowest for it alone, of those listed as tried, and may shift in a pair. Only the lowest place of each sort is given, and another, such as a second kind of void, can lie within 0.03 eV. The host lacks only the atoms that the guests replace. No further vacancy, antisite or third guest takes part, and nothing precipitates, though any of those may lie far lower. Spins are collinear, with no spin–orbit coupling. A relaxation volume is that by which the free crystal would swell, and a moment is that in the atom's own sphere. A guest's neighbours are the host's atoms up to 0.35 Å beyond its nearest. A lone guest's offset of under 0.1 Å from its site may only be left from a shaken start.", "lab_check": "Pairs in compounds haven't been checked against measurements.", "known_errors": "The cell's size is probably the largest error. Going from 108 to 256 atoms moved r²SCAN's binding energy of the closest pair by 0.004 eV (2%) for Al–Al in Cu and 0.005 (10%) for Cu–Cu in Al, but by 0.08 (48%) for Ti–O in Al, whose greatest fell by 0.06 (60%). So one of under about 0.1 eV may be the cell's, even where the methods agree. Relaxing at the coarser settings can leave 0.02 eV, which is 20% of a weak binding of 0.1 eV. In five cases, denser meshes moved r²SCAN's by up to 0.024 eV (at most 14% of a case's largest), and the other two methods', with the shared correction, by up to 0.04 (at most 42%). In two, a higher cutoff with harder datasets moved them by up to 0.008 eV (5%). Those tests moved a lone guest's relaxation volume by up to 1.3 Å³ (20%). A harder search with the same potential, from another seed, found no lower pair in 6 of 6 cases. All these tests were in Al or Cu, but for one of the self-consistent mesh in Mo. Halving the smearing moves a binding energy by 0.005 eV on average (5% of a weak one), and by up to 0.025. No second code has repeated these values.", "host's_volume_per_atom_Å³": {"r²SCAN": 14.35, "PBEsol": 14.46, "RPBE": 15.27}, "lone_guests_in_r²SCAN": {"Co": {"site": "in place of Cu", "other_sites_tried_eV_above_it": {"in place of Al": 1.8}, "neighbours_Å": "2 Cu at 2.43, 8 Al at 2.47", "off_its_site_Å": 0.0, "Bader_charge": -3.19, "moment_μB": 0.0, "relaxation_volume_Å³": -3.3, "principal_elastic_dipoles_eV": [-2.7, -2.2, -2.2]}}, "pairs": [{"distance_Å": 2.49, "binding_energy_eV": {"r²SCAN": -0.049, "PBEsol": -0.056, "RPBE": -0.046}, "of_which_the_corrections_eV": {"for_images": 0.003, "to_the_densest_mesh": -0.014}, "r²SCAN": {"their_sites'_distance_Å": 2.4, "shared_neighbours": 4, "change_in_relaxation_volume_Å³": 0.5, "host's_largest_move_Å": 0.14, "first Co": {"neighbours_Å": "1 Cu at 2.41, 8 Al at 2.46", "off_its_site_Å": 0.05, "Bader_charge": -3.19, "moment_μB": 0.0}, "second Co": {"neighbours_Å": "1 Cu at 2.41, 8 Al at 2.46", "off_its_site_Å": 0.05, "Bader_charge": -3.19, "moment_μB": 0.0}}}, {"distance_Å": 4.23, "binding_energy_eV": {"r²SCAN": -0.066, "PBEsol": -0.061, "RPBE": -0.063}, "of_which_the_corrections_eV": {"for_images": 0.004, "to_the_densest_mesh": -0.019}, "r²SCAN": {"their_sites'_distance_Å": 4.24, "shared_neighbours": 2, "change_in_relaxation_volume_Å³": 0.1, "host's_largest_move_Å": 0.09, "first Co": {"neighbours_Å": "2 Cu at 2.43, 4 Al at 2.47, 2 Al at 2.48, 2 Al at 2.50", "off_its_site_Å": 0.0, "Bader_charge": -3.12, "moment_μB": 0.0}, "second Co": {"neighbours_Å": "2 Cu at 2.43, 4 Al at 2.47, 2 Al at 2.48, 2 Al at 2.50", "off_its_site_Å": 0.0, "Bader_charge": -3.12, "moment_μB": 0.0}}}, {"distance_Å": 4.82, "binding_energy_eV": {"r²SCAN": 0.035, "PBEsol": 0.024, "RPBE": 0.018}, "of_which_the_corrections_eV": {"for_images": 0.004, "to_the_densest_mesh": -0.022}, "r²SCAN": {"their_sites'_distance_Å": 4.79, "shared_neighbours": 1, "change_in_relaxation_volume_Å³": 0.1, "host's_largest_move_Å": 0.1, "first Co": {"neighbours_Å": "1 Cu at 2.41, 1 Cu at 2.42, 4 Al at 2.47, 4 Al at 2.48", "off_its_site_Å": 0.01, "Bader_charge": -3.16, "moment_μB": 0.0}, "second Co": {"neighbours_Å": "1 Cu at 2.41, 1 Cu at 2.42, 4 Al at 2.47, 4 Al at 2.48", "off_its_site_Å": 0.01, "Bader_charge": -3.16, "moment_μB": 0.0}}}], "greatest_binding_energy_of_these_eV": {"r²SCAN": 0.035, "PBEsol": 0.024, "RPBE": 0.018}, "the_methods'_agreement": {"the_closest_form": "repels in r²SCAN, PBEsol and RPBE", "each_method's_lowest_form": "attracts in r²SCAN and PBEsol; is within 0.02 eV of no binding in RPBE", "methods_that_prefer_another_form_than_r²SCAN's_by_over_0.02_eV": "none"}, "pairing_constant": {"about": "The number of pairs over the product of the lone guests' numbers, all three counted per host atom, in a dilute solution at equilibrium. It's summed over the listed forms that bind, each by its number of orientations, and has no vibrational or magnetic entropy, so it's good only to an order of magnitude at best. It's less sure where a lone guest rattles on its site, as F does in Cu, whose 24 orientations could as well count as one. The guests may not move fast enough to reach it.", "log10_at_100_°C": {"r²SCAN": 0.9, "PBEsol": 0.8, "RPBE": 0.7}, "log10_at_400_°C": {"r²SCAN": 0.7, "PBEsol": 0.7, "RPBE": 0.6}}, "atoms_near_r²SCAN's_lowest_pair_Å": "Co 0.00 0.00 0.00; Co 0.00 0.00 4.82; Cu 0.00 0.00 2.41; Cu 0.00 0.00 -2.42; Cu 0.00 0.00 7.25; Al -0.93 -1.98 1.15; Al -1.98 0.93 1.15; Al -0.93 1.98 3.67; Al 0.93 1.98 1.15; Al 1.98 -0.93 1.15; Al 1.98 0.93 3.67; Al 0.93 -1.98 3.67; Al -1.98 -0.93 3.67; Al 0.92 -1.99 -1.17; Al -0.92 1.99 -1.17; Al -1.99 -0.92 -1.17; Al 0.92 1.99 5.99; Al 1.99 -0.92 5.99; Al -0.92 -1.99 5.99; Al 1.99 0.92 -1.17; Al -1.99 0.92 5.99", "doubts": ["Some of these results are doubtful; see the notes after them."], "notes_on_the_results": {"doubts": ["At 4.82 Å, the correction to the densest mesh is over half the size of r²SCAN's binding energy, and a denser one could change it again. The methods share that correction, so their agreement doesn't test it."]}, "run_times": ["a reference's energy against its size, by r²SCAN in VASP, 3 runs (4 to 6 atoms): 88 to 1,612 s each on 32 vCPUs (AMD EPYC).", "a reference's energy against its size, by PBEsol in VASP (6 atoms): 805 s on 32 vCPUs (AMD EPYC).", "a reference's energy against its size, by RPBE in VASP (6 atoms): 822 s on 32 vCPUs (AMD EPYC).", "a relaxation by r²SCAN at the quick settings, in VASP, 6 runs (96 atoms): 474 to 8,352 s each on 32 vCPUs (AMD EPYC, Intel Xeon).", "the strained host, for its stiffness, by r²SCAN in VASP, 6 runs (6 atoms): 891 to 1,284 s each on 32 vCPUs (AMD EPYC).", "tests of the perfect cell for a distortion and a moment, by r²SCAN in VASP (96 atoms): 3,405 s on 32 vCPUs (Intel Xeon).", "a single point by r²SCAN at the final settings, and on a denser mesh with its density held, in VASP, 8 runs (96 atoms): 1,790 to 66,127 s each on 32 vCPUs (AMD EPYC, Intel Xeon).", "a search with the learned potential PET-MAD, 3 runs: 43 to 51 s each on 8 vCPUs (AMD EPYC, AMD EPYC 9755).", "a single point at the final settings, in VASP, with no result as it passed its time limit: 57,604 s on 32 vCPUs (AMD EPYC).", "a single point by PBEsol at the final settings, in VASP, 5 runs (96 atoms): 481 to 1,494 s each on 32 vCPUs (AMD EPYC, Intel Xeon).", "a single point by RPBE at the final settings, in VASP, 5 runs (96 atoms): 764 to 1,817 s each on 32 vCPUs (AMD EPYC, Intel Xeon)."]}